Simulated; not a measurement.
{"formula": "MgZnSe2", "space_group": "I-42d", "property": "Seebeck coefficient against doping and temperature", "of": {"carriers": "holes"}, "method": {"name": "Boltzmann equation at a constant relaxation time, on r²SCAN's bands with spin–orbit coupling and without rVV10", "program": "The DFT code and BoltzTraP2 26.3.1"}, "notes": ["BoltzTraP2 interpolated the bands from 107 k-points that symmetry leaves distinct, and misses further points near the edges by about 1 meV.", "Each mass is that of one parabolic band with as many holes and the same conductivity or Seebeck coefficient.", "The values without an axis are for grains of all orientations side by side.", "While one sign of carrier conducts, the coefficient depends on how the relaxation time changes with energy, and not on its length. The second set of values has scattering in proportion to the density of states, which in doped crystals missed measurements by more, nearly always falling short, and sometimes had the wrong sign.", "Doping only moves the Fermi level in the static crystal's bands, which is crude at 10²¹ per cm³. Phonon drag and polarons are left out, and whether the crystal can be so doped or so heated isn't calculated.", "The remaining notes are on the crystal's structure and ground state.", "The gap in r²SCAN+rVV10 is typically 20 to 30% too narrow, by our tests."], "caution": "Some of these results are doubtful; see the notes after them.", "structure": {"cell": {"a": 5.8, "c": 11.514}, "sites": [["Mg", "4a", 0, 0, 0], ["Zn", "4b", 0, 0, 0.5], ["Se", "8d", 0.2657, 0.25, 0.125]], "relaxed_in": "r²SCAN+rVV10", "starting_structure": "a calculated one from the Alexandria database"}, "values": {"net_doping_per_cm3": [1e+18, 1e+19, 1e+20, 1e+21], "seebeck_coefficient_microvolt_per_K": {"300 K": [548, 351, 170, 58], "600 K": [652, 455, 263, 111], "900 K": [717, 519, 325, 154]}, "seebeck_coefficient_with_scattering_by_density_of_states_microvolt_per_K": {"300 K": [482, 288, 117, 25], "600 K": [582, 385, 196, 55], "900 K": [641, 444, 250, 87]}, "seebeck_coefficient_by_axis_microvolt_per_K": {"a": {"300 K": [547, 351, 169, 57], "600 K": [652, 454, 262, 110], "900 K": [716, 518, 323, 151]}, "c": {"300 K": [549, 352, 171, 58], "600 K": [654, 456, 264, 113], "900 K": [721, 523, 328, 159]}}, "conductivity_over_relaxation_time_1e18_per_ohm_m_s": {"300 K": [0.029, 0.29, 2.8, 24], "600 K": [0.026, 0.26, 2.6, 23], "900 K": [0.024, 0.24, 2.4, 22]}, "conductivity_over_relaxation_time_by_axis_1e18_per_ohm_m_s": {"a": {"300 K": [0.028, 0.28, 2.7, 23], "600 K": [0.026, 0.26, 2.5, 22], "900 K": [0.024, 0.24, 2.3, 21]}, "c": {"300 K": [0.029, 0.29, 2.8, 24], "600 K": [0.027, 0.27, 2.6, 24], "900 K": [0.025, 0.25, 2.5, 23]}}, "fermi_level_below_the_valence_band_top_eV": {"300 K": [-0.1, -0.03, 0.04, 0.2], "600 K": [-0.26, -0.14, -0.01, 0.19], "900 K": [-0.44, -0.26, -0.08, 0.16]}, "conductivity_mass_in_electron_masses": {"300 K": [0.98, 0.99, 1.0, 1.2], "600 K": [1.1, 1.1, 1.1, 1.2], "900 K": [1.2, 1.2, 1.2, 1.3]}, "seebeck_mass_in_electron_masses": {"300 K": [1.5, 1.5, 1.6, 2.0], "600 K": [1.7, 1.7, 1.8, 2.0], "900 K": [1.9, 1.9, 1.9, 2.1]}, "highest_power_factor_over_relaxation_time_1e10_W_per_m_K2_s": {"300 K": 8.5, "600 K": 28, "900 K": 52}, "doping_at_that_power_factor_per_cm3": {"300 K": 3e+20, "600 K": 1e+21, "900 K": 1e+21}, "seebeck_coefficient_at_that_power_factor_microvolt_per_K": {"300 K": 107, "600 K": 111, "900 K": 154}, "gap_of_these_bands_eV": 2.52}, "ground_state": {"method": "r²SCAN+rVV10", "program": "dft", "energy_above_hull_meV_per_atom": 25, "magnetic_order": "none"}, "notes_on_the_results": {"notes": ["The bands have a gap of 2.52 eV, against a gap of 2.64 eV without spin–orbit coupling.", "Within 0.3 eV of their top, the valence bands have maxima at Γ (one valley, shared by 2 bands).", "The highest power factor is sought among the dopings of 10¹⁷ to 10²¹ per cm³ that give the coefficient the carriers' own sign, and leave the Fermi level within 0.5 eV of the gap. At 600 and 900 K it is still rising at one of those limits."], "on_the_method": {"known_error": "In our only tests with gaps over 1 eV in r²SCAN, on three oxides and TiCoSb, whose gaps reach 2.2 eV, it fell short of all 14 measured coefficients, typically by a third."}}, "run_times": {"this_property": ["r²SCAN single point, 2 runs (8 atoms): 7 s (75 k-points) and 12 s (200 k-points) on 4 vCPUs (AMD EPYC).", "r²SCAN single point with band energies, 2 runs (8 atoms, 75 k-points): 9 s (bands at 3 k-points) and 16 s (bands at 49 k-points) on 4 vCPUs (AMD EPYC).", "r²SCAN+SOC single point with band energies, 3 runs (8 atoms, 75 k-points): from 13 s (bands at 23 k-points) to 27 s (bands at 82 k-points) on 16 vCPUs (AMD EPYC), summing to 55 s.", "r²SCAN+SOC single point with band energies (8 atoms, 75 k-points, bands at 3 k-points): 18 s on 4 vCPUs (AMD EPYC).", "BoltzTraP2, band interpolation and Boltzmann transport (8 atoms, 16 bands, 107 irreducible k-points): 8 s on 4 vCPUs (Intel Xeon).", "BoltzTraP2, band interpolation and search for valleys (8 atoms, 16 bands, 107 irreducible k-points): 7 s on 4 vCPUs (Intel Xeon).", "Together these used 20 vCPU-minutes."]}}